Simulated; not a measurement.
{"formula": "BaNiCuGe", "space_group": "R3m", "property": "optical response and colour of a metal", "method": {"name": "r²SCAN", "program": "dft", "known_error": "In our tests on 21 metals, its reflectance near 633 nm missed the measured one by 4 percentage points in the median, but by 19 to 28 in copper, TiN and AuAl₂, and in an earlier test by 38 in VN."}, "notes": ["The spectrum is that of independent particles, without local fields or spin–orbit coupling. The free electrons' damping isn't calculated, but taken as 0.1 eV. The transitions between bands are smeared by 0.1 eV, and their lifetimes, which would smooth peaks and dips, are left out.", "A reflectance is a flat surface's at normal incidence, and the colour is that of its mirror reflection in daylight. They and ε are means over polarisations. The film is free-standing and has that mean ε, and the sunlight is AM1.5G. The sphere is far smaller than the wavelength, and a value for a range is a mean over photon energy.", "r²SCAN puts the filled d bands of Cu too high, so any transitions from them begin too low, in a true metal by some tenths of an eV.", "The lowest plasmon is taken as the first energy at which ε₁ rises through zero with an ε₂ under 2, or under 5 if that zero is sharp. The strongest peak of energy loss can lie far higher. Over 8 eV ε₁ often grazes zero, so the plasmon can be many eV wide, and another zero could have counted. Its energy hasn't been tested against measurement."], "values": {"unscreened_plasma_energy_of_free_electrons_eV": 3.94, "least_unscreened_plasma_energy_over_polarisations_eV": 1.34, "polarisation_of_plasmon_and_onset": "across c", "lowest_plasmon_eV": 11.05, "interband_onset_eV": null, "reflectance_percent": {"450 nm": 34, "550 nm": 51, "633 nm": 51, "650 nm": 52}, "permittivity_at_633_nm": {"ε1": -2.4, "ε2": 11}, "interband_ε2": {"0.5 eV": 26, "0.75 eV": 34, "1 eV": 25, "1.25 eV": 19, "1.5 eV": 16, "2 eV": 11, "3 eV": 6.4, "5 eV": 5.9}, "plasmonic_quality_−ε1/ε2_at_633_nm": 0.22, "colour_CIELAB": {"L*": 76, "a*": -6, "b*": 17, "C*": 18}, "sunlight_absorbed_by_an_opaque_piece_percent": 47, "daylight_through_a_10_nm_film_percent": 41, "width_of_hyperbolic_range_eV": 0.13, "absorption_of_a_small_sphere_in_water_um2_per_um3": {"400 to 700 nm": 27, "700 to 1350 nm": 6.4}, "mean_interband_ε2_from_800_to_2500_nm": 25}, "structure": {"cell": {"a": 4.147, "c": 17.233}, "sites": [["Ba", "3a", 0, 0, 0], ["Ni", "3a", 0, 0, 0.4954], ["Cu", "3a", 0, 0, 0.8106], ["Ge", "3a", 0, 0, 0.1928]], "relaxed_in": "r²SCAN", "starting_structure": "a calculated one from the Alexandria database"}, "ground_state": {"method": "r²SCAN", "program": "dft", "energy_above_hull_meV_per_atom": 110, "magnetic_order": "none"}, "notes_on_the_results": {"notes": ["The free electrons' plasma energy is 3.94 eV (4.7 across c and 1.3 along c). The plasmon is given for light polarised across c, where the crystal conducts best. That polarisation's ε₁ first rises through zero at 2.98 eV, but with an ε₂ of 6.3 that is too damped to count as a plasmon. The lowest zero that is sharp, or has little loss, is the plasmon at 11.05 eV.", "Up to 8 eV, the mean ε₂ of the transitions between bands has local peaks of 34 at 0.8 eV and 7.4 at 3.4 eV. For light polarised across c, the ε₂ of the transitions between bands is already over 1 at 0.3 eV, the lowest energy that is looked at, so no onset is given. A clear window, in which it stays under 1 just above the plasmon, is looked for only where the plasmon lies under 5 eV.", "At 633 nm, by axis, ε is −5.9 + 11i across c and 4.4 + 11i along c. Depending on the polarisation, it reflects 57% across c and 39% along c, a contrast of 19 points by the unrounded values.", "Between 0.5 and 5 eV, a small sphere of it in water absorbs with its most prominent peak at 2.55 eV, where its cross-section for each volume is 39 μm² per μm³ and ε is −2.8 + 5.6i for the polarisation that absorbs most. By 5 eV that cross-section has risen further, to 58. The sphere's plasmon needs ε₁ near −3.5 and a small ε₂.", "From 0.31 eV to 0.44 eV the crystal is hyperbolic: ε₁ is negative for one polarisation and positive for another, and in both larger in size than ε₂. The loss matters least at 0.35 eV, where ε is −115 + 57i across c and 12 + 5.8i along c. Its lower end is set by the positive ε₁, and just beyond it ε is 7.1 + 7.2i along c. Its upper end is set by the negative ε₁, and just beyond it ε is −47 + 48i across c."]}, "run_times": {"this_property": ["r²SCAN single point with independent-particle optics (4 atoms, 864 k-points, 67 bands, k·p interpolation between the k-points): 49 s on 4 vCPUs (AMD EPYC)."]}}